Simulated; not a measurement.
{"material": "amorphous Nb₇₆Ti₂₄ oxide", "nominal_atomic_percent": {"Nb": 22.49, "O": 70.41, "Ti": 7.1}, "how_its_cells_were_made": "The learned potential PET-MAD-S 1.6 cooled 6 melts of about 98 atoms (starting temperature 3100 to 3600 K) at 68 to 79 K/ps, with its pressure corrected to DFT's, to 45% of their starting temperature, and then to 300 K in a few ps. VASP, in r²SCAN+rVV10 without spin, then relaxed each glass's atoms and volume at 0 K. Springs kept the hot anions from pairing. So fast a quench leaves more disorder than a real glass has, and the composition may really crystallise or unmix.", "cell": "Number 2 of 6. One cell's values scatter about the glass's.", "atoms_in_the_cell": {"Nb": 22, "O": 69, "Ti": 7}, "structure": {"method": "A learned potential's quench, last relaxed in r²SCAN+rVV10 by our DFT code.", "cubic_cell_side_angstrom": 11.068, "positions_angstrom": {"Nb": [[7.01, 1.39, 9.06], [2.55, 10.99, 5.9], [10.07, 4.95, 10.28], [6.28, 9.4, 7.07], [2.14, 6.63, 9.96], [4.54, 9.94, 10.15], [2.57, 6.22, 5.43], [6.48, 2.01, 2.25], [2.93, 10.35, 2.36], [0.01, 0.95, 3.19], [8.07, 10.38, 0.35], [0.58, 8.45, 7.11], [10.09, 2.72, 7.85], [2.15, 7.29, 2.08], [4.7, 3.68, 4.93], [7.14, 7.58, 2.21], [6.51, 6.28, 5.71], [5.51, 0.33, 4.76], [8.4, 3.28, 4.35], [4.92, 6.65, 0.12], [10.06, 5.43, 6.32], [2.35, 3.58, 7.2]], "O": [[5.59, 7.88, 6.21], [1.61, 10.19, 7.32], [3.95, 5.8, 9.48], [1.26, 7.52, 0.31], [5.98, 8.15, 0.59], [10.27, 7.1, 7.4], [9.95, 2.19, 4.08], [10.94, 8.79, 5.31], [1.12, 0.44, 4.75], [9.82, 4.74, 8.2], [6.85, 10.28, 5.29], [10.1, 10.48, 3.18], [5.99, 3.05, 0.74], [7.68, 3.66, 2.53], [6.44, 0.24, 7.78], [10.41, 2.89, 9.77], [0.53, 5.99, 5.43], [6.2, 5.46, 10.35], [8.37, 2.0, 7.86], [4.3, 3.83, 7.38], [1.73, 0.7, 2.26], [9.09, 7.76, 3.12], [3.74, 8.2, 10.45], [6.22, 11.03, 10.45], [0.96, 0.62, 10.31], [8.42, 4.15, 10.82], [3.19, 6.09, 0.82], [1.68, 7.7, 8.49], [10.61, 1.85, 1.5], [0.99, 5.22, 9.83], [6.06, 2.97, 9.12], [9.55, 4.92, 3.94], [5.79, 5.92, 1.71], [0.07, 1.21, 7.84], [3.61, 8.42, 2.31], [0.29, 7.04, 2.86], [5.42, 0.5, 2.85], [10.51, 9.33, 8.39], [9.5, 6.68, 9.91], [8.4, 6.3, 5.83], [9.05, 3.66, 6.11], [8.23, 6.16, 1.48], [2.34, 5.48, 7.22], [2.79, 3.8, 5.23], [2.35, 7.98, 5.86], [8.2, 9.03, 10.11], [6.63, 4.39, 5.02], [8.56, 0.97, 10.19], [4.85, 3.21, 3.23], [2.63, 1.52, 6.75], [4.51, 5.72, 5.33], [3.57, 10.76, 4.12], [5.07, 1.94, 5.64], [3.42, 10.98, 9.17], [5.48, 9.05, 8.72], [6.34, 5.61, 7.54], [7.92, 8.62, 7.47], [7.75, 0.97, 1.54], [2.17, 2.67, 8.87], [10.6, 5.12, 1.06], [4.45, 10.46, 6.26], [7.19, 1.8, 4.23], [3.83, 10.62, 0.79], [9.91, 10.54, 0.5], [0.43, 3.66, 6.73], [1.33, 9.17, 2.62], [2.55, 6.11, 3.51], [6.54, 7.23, 3.9], [7.58, 9.43, 1.92]], "Ti": [[10.4, 1.19, 10.94], [9.86, 5.98, 2.5], [5.34, 4.66, 8.66], [7.03, 4.58, 0.82], [9.16, 8.18, 8.79], [1.75, 0.87, 8.75], [10.63, 8.71, 3.54]]}}, "density": {"method": "The volume that VASP's r²SCAN+rVV10 gave after the learned potential's quench.", "known_error": "It was 4% from the measured density (root mean square) in 45 oxide glasses and dense films.", "g_per_cm3": 4.27}, "thermal_conductivity": {"method": "Calculated by the harmonic theory of Allen and Feldman, in r²SCAN+rVV10 without spin, by our plane-wave PAW DFT code. That relaxed the cell's atoms again at its volume, to 0.003 eV/Å, and found its force constants by perturbation theory, at 500 eV and Γ. They were interpolated to 4×4×4 wavevectors, with the long-ranged forces of the Born charges. A mode's diffusivity sums its couplings to the others by the heat flux, and we gave that sum's delta function a Gaussian's standard deviation of 1.2 meV, which is four spacings of the lower half of the modes. The modes have Bose–Einstein statistics, and the structure is frozen at every temperature. Anharmonicity, the long free paths of sound waves, any electrons' heat and a film's interfaces are left out.", "known_error": "It usually reads low, and it failed its check on films. For about 55 bulk oxide glasses at room temperature, it gave a median 0.8 of the measured value, and 0.65 to 1.1 for eight in ten. About a quarter of those were measured as diffusivities, which we multiplied by our own heat capacities. For 19 oxide and nitride films the median was 0.8 too, but that range was 0.5 to 1.6, and it predicted the changes between one laboratory's films no better than assuming none. In–Zn and In–Ga–Zn oxides read 0.45 to 0.75, and no oxide of Hf or Zr could be checked. Other temperatures are nearly unchecked, and the cold values can be much lower still, as Si₃N₄'s was at 100 K.", "at_300_k_w_per_m_k": 0.844, "along_x_y_and_z_at_300_k_w_per_m_k": [0.882, 0.762, 0.888], "by_temperature_w_per_m_k": {"100 K": 0.419, "150 K": 0.582, "200 K": 0.699, "250 K": 0.783, "300 K": 0.844, "400 K": 0.923, "500 K": 0.968, "600 K": 0.996}}, "dielectric_response": {"method": "Perturbation theory in r²SCAN+rVV10 by our DFT code, on a shifted 2×2×2 mesh, with the ions' part from the harmonic modes at Γ. One soft mode can dominate that part in a cell.", "known_error": "These weren't themselves checked against measurements. In 356 oxide cells both constants were a median 2% above those of a method in VASP, whose static constant erred by about 25% against measured oxides. That one was 1.6 to 1.8 times too high for five of nine films with much La or Zr, and only 0.4 to 0.6 of the four highest measured constants, those of Nb₂O₅, SrTa₂O₆, LaLuO₃ and a bismuth borate.", "electronic_dielectric_constant": 4.84, "static_dielectric_constant": 29.0, "mean_born_charges_e": {"Nb": 6.54, "O": -2.62, "Ti": 5.28}}, "run_times": ["r²SCAN+rVV10 relaxation, perturbation theory with a field and Allen–Feldman sums in our DFT code (98 atoms): 471 s on 16 vCPUs (AMD EPYC)."]}